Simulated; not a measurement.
{"material": "amorphous Be₀.₆Ta₀.₄O₁.₆ on 4H-SiC", "family": "amorphous insulators on GaN and silicon carbide", "design": {"channel": "4H-SiC", "host": "Be", "guest": "Ta", "share": 0.4, "nitrogen": 0}, "what": "one periodic stack of amorphous Be₀.₆Ta₀.₄O₁.₆ and 4H-SiC(0001), with two interfaces", "formula": "Be24Ta16C120H24O76Si120", "method": "Quenched from the melt with the learned potential PET-MAD, and partly relaxed in r²SCAN with the channel's inner planes held. The barriers use this stack's line-up, HSE06 edges for the channel, and dielectric-dependent PBE0 edges for the vibrating glass. The channel is two mirrored halves, whose backs are capped with hydrogen and face each other across a gap.", "check_against_measurements": {"summary": "Barriers for holes were compared with 18 photoemission values from three groups, mostly of simple oxides on GaN. A change of insulator within one group's values was 0.63 eV off, against 1.03 eV for predicting no change, but among the metal oxides alone it was hardly better than predicting no change. Barriers for electrons failed the same check (1.6 eV off, no better than no change), and oxynitrides, the interface's own dipole and the other properties are unchecked.", "properties": {"barrier for holes": {"bar": "missed, with an error in a change of 0.63 eV, where 0.5 was allowed and predicting no change gives 1.03", "least_change_taken_as_resolved": "0.65 eV"}}, "failed": {"barrier for electrons": "an error in a change of 1.63 eV, against a bar of 0.50 and 1.60 for predicting no change"}}, "known_limit": "Against 12 measured cases on GaN and SiC, ten of this method's conduction edges were within about 0.8 eV, as often high as low. MgO's was about 3 eV too low, and that of an oxide of Al and Ti 1.5 eV too high. So a change in the barrier for electrons between insulators was no better than predicting none.", "caveats": ["By our own rule, a cell is partly crystallised if its cations' strongest Bragg peak is over half a perfect crystal's. Glassy ones have 0.15 to 0.4 of it, and some lie between.", "The hybrid's gaps of these glasses can miss those of real films by about 2 eV either way. Silica's is 9.9 eV against a measured 8.9 (Afanas'ev and Stesmans, 2000), and MgO's barriers on GaN are 2.3 eV for holes and 0.1 for electrons, against a measured 1.2 and 2.8 (Supardan and colleagues, 2019)."], "quench_ps": 15.0, "partly_crystallised": false, "strongest_bragg_peak_of_the_cations": 0.22, "barriers_ev": {"electrons": 0.433, "holes": 2.652}, "r2scan_gap_at_one_k_point_ev": 2.675, "largest_force_left_ev_angstrom": 0.105, "structure_from_learned_potential": {"lattice_angstrom": [[9.228, 5.328, 0.0], [-9.228, 5.328, 0.0], [0.0, 0.0, 44.019]], "sites_fractional": [["Si", 0.9939, 0.5028, 0.6248], ["Si", 0.1676, 0.8343, 0.623], ["Si", 0.9948, 0.9958, 0.6219], ["Si", 0.1661, 0.3376, 0.6245], ["Si", 0.3352, 0.6664, 0.6198], ["Si", 0.3331, 0.1739, 0.624], ["Si", 0.4961, 0.5021, 0.6209], ["Si", 0.6649, 0.8346, 0.621], ["Si", 0.4953, 0.9967, 0.6225], ["Si", 0.6628, 0.3362, 0.6222], ["Si", 0.8315, 0.6657, 0.6215], ["Si", 0.8321, 0.1664, 0.6246], ["C", 0.1654, 0.6667, 0.6091], ["C", 0.3321, 0.0041, 0.6093], ["C", 0.1631, 0.1671, 0.6101], ["C", 0.3301, 0.4985, 0.6066], ["C", 0.5002, 0.8354, 0.6065], ["C", 0.4976, 0.3354, 0.6073], ["C", 0.666, 0.6685, 0.6079], ["C", 0.8313, 0.0014, 0.608], ["C", 0.6644, 0.1668, 0.6101], ["C", 0.8299, 0.4997, 0.6076], ["C", 0.0004, 0.8317, 0.608], ["C", 0.9975, 0.3353, 0.6104], ["Si", 0.1657, 0.6663, 0.5657], ["Si", 0.3331, 0.0011, 0.5658], ["Si", 0.1663, 0.1672, 0.5662], ["Si", 0.3323, 0.499, 0.5647], ["Si", 0.5003, 0.8339, 0.5645], ["Si", 0.4994, 0.3334, 0.5651], ["Si", 0.6665, 0.6668, 0.5651], ["Si", 0.833, 0.0007, 0.5653], ["Si", 0.6665, 0.1667, 0.5661], ["Si", 0.8328, 0.4998, 0.5653], ["Si", 0.0004, 0.8329, 0.5653], ["Si", 0.9996, 0.3338, 0.5665], ["C", 0.1667, 0.5, 0.5512], ["C", 0.3333, 0.8333, 0.5512], ["C", 0.1667, 1.0, 0.5512], ["C", 0.3333, 0.3333, 0.5512], ["C", 0.5, 0.6667, 0.5512], ["C", 0.5, 0.1667, 0.5512], ["C", 0.6667, 0.5, 0.5512], ["C", 0.8333, 0.8333, 0.5512], ["C", 0.6667, 1.0, 0.5512], ["C", 0.8333, 0.3333, 0.5512], ["C", 0.0, 0.6667, 0.5512], ["C", 0.0, 0.1667, 0.5512], ["Si", 0.1667, 0.5, 0.5082], ["Si", 0.3333, 0.8333, 0.5082], ["Si", 0.1667, 1.0, 0.5082], ["Si", 0.3333, 0.3333, 0.5082], ["Si", 0.5, 0.6667, 0.5082], ["Si", 0.5, 0.1667, 0.5082], ["Si", 0.6667, 0.5, 0.5082], ["Si", 0.8333, 0.8333, 0.5082], ["Si", 0.6667, 1.0, 0.5082], ["Si", 0.8333, 0.3333, 0.5082], ["Si", 0.0, 0.6667, 0.5082], ["Si", 0.0, 0.1667, 0.5082], ["C", 0.1667, 0.6667, 0.4938], ["C", 0.3333, 0.0, 0.4938], ["C", 0.1667, 0.1667, 0.4938], ["C", 0.3333, 0.5, 0.4938], ["C", 0.5, 0.8333, 0.4938], ["C", 0.5, 0.3333, 0.4938], ["C", 0.6667, 0.6667, 0.4938], ["C", 0.8333, 0.0, 0.4938], ["C", 0.6667, 0.1667, 0.4938], ["C", 0.8333, 0.5, 0.4938], ["C", 0.0, 0.8333, 0.4938], ["C", 0.0, 0.3333, 0.4938], ["Si", 0.1667, 0.6667, 0.4509], ["Si", 0.3333, 0.0, 0.4509], ["Si", 0.1667, 0.1667, 0.4509], ["Si", 0.3333, 0.5, 0.4509], ["Si", 0.5, 0.8333, 0.4509], ["Si", 0.5, 0.3333, 0.4509], ["Si", 0.6667, 0.6667, 0.4509], ["Si", 0.8333, 0.0, 0.4509], ["Si", 0.6667, 0.1667, 0.4509], ["Si", 0.8333, 0.5, 0.4509], ["Si", 0.0, 0.8333, 0.4509], ["Si", 0.0, 0.3333, 0.4509], ["C", 1.0, 0.5, 0.4368], ["C", 0.1667, 0.8333, 0.4368], ["C", 0.0, 0.0, 0.4368], ["C", 0.1667, 0.3333, 0.4368], ["C", 0.3333, 0.6667, 0.4368], ["C", 0.3333, 0.1667, 0.4368], ["C", 0.5, 0.5, 0.4368], ["C", 0.6667, 0.8333, 0.4368], ["C", 0.5, 1.0, 0.4368], ["C", 0.6667, 0.3333, 0.4368], ["C", 0.8333, 0.6667, 0.4368], ["C", 0.8333, 0.1667, 0.4368], ["Si", 1.0, 0.5, 0.3938], ["Si", 0.1667, 0.8333, 0.3938], ["Si", 0.0, 0.0, 0.3938], ["Si", 0.1667, 0.3333, 0.3938], ["Si", 0.3333, 0.6667, 0.3938], ["Si", 0.3333, 0.1667, 0.3938], ["Si", 0.5, 0.5, 0.3938], ["Si", 0.6667, 0.8333, 0.3938], ["Si", 0.5, 1.0, 0.3938], ["Si", 0.6667, 0.3333, 0.3938], ["Si", 0.8333, 0.6667, 0.3938], ["Si", 0.8333, 0.1667, 0.3938], ["C", 0.1667, 0.6667, 0.3794], ["C", 0.3333, 0.0, 0.3794], ["C", 0.1667, 0.1667, 0.3794], ["C", 0.3333, 0.5, 0.3794], ["C", 0.5, 0.8333, 0.3794], ["C", 0.5, 0.3333, 0.3794], ["C", 0.6667, 0.6667, 0.3794], ["C", 0.8333, 0.0, 0.3794], ["C", 0.6667, 0.1667, 0.3794], ["C", 0.8333, 0.5, 0.3794], ["C", 0.0, 0.8333, 0.3794], ["C", 0.0, 0.3333, 0.3794], ["H", 0.1667, 0.6667, 0.3551], ["H", 0.3333, 0.0, 0.3551], ["H", 0.1667, 0.1667, 0.3551], ["H", 0.3333, 0.5, 0.3551], ["H", 0.5, 0.8333, 0.3551], ["H", 0.5, 0.3333, 0.3551], ["H", 0.6667, 0.6667, 0.3551], ["H", 0.8333, 0.0, 0.3551], ["H", 0.6667, 0.1667, 0.3551], ["H", 0.8333, 0.5, 0.3551], ["H", 0.0, 0.8333, 0.3551], ["H", 0.0, 0.3333, 0.3551], ["Si", 0.9989, 0.5018, 0.9993], ["Si", 0.1716, 0.8338, 0.9991], ["Si", 0.9991, 1.0, 0.9997], ["Si", 0.1735, 0.336, 0.9998], ["Si", 0.3429, 0.6701, 0.9999], ["Si", 0.3354, 0.168, 0.0004], ["Si", 0.5005, 0.501, 0.0006], ["Si", 0.6706, 0.8409, 0.0026], ["Si", 0.4995, 0.0, 0.9989], ["Si", 0.6684, 0.3402, 0.9986], ["Si", 0.835, 0.6718, 1.0], ["Si", 0.8385, 0.1746, 0.9983], ["C", 0.1705, 0.6666, 0.013], ["C", 0.3345, 0.0014, 0.0141], ["C", 0.167, 0.1661, 0.0139], ["C", 0.3365, 0.5028, 0.015], ["C", 0.5026, 0.8375, 0.0153], ["C", 0.5014, 0.3352, 0.0143], ["C", 0.6681, 0.6695, 0.0144], ["C", 0.8377, 0.0075, 0.0147], ["C", 0.6676, 0.1703, 0.0122], ["C", 0.8348, 0.5047, 0.0142], ["C", 0.0037, 0.8352, 0.0136], ["C", 0.0053, 0.3384, 0.0136], ["Si", 0.1672, 0.6662, 0.0566], ["Si", 0.3335, 0.0002, 0.0569], ["Si", 0.1663, 0.1663, 0.057], ["Si", 0.3336, 0.5006, 0.0574], ["Si", 0.5001, 0.8341, 0.0576], ["Si", 0.5004, 0.3336, 0.0571], ["Si", 0.6668, 0.6667, 0.0573], ["Si", 0.8345, 0.0021, 0.0573], ["Si", 0.6667, 0.1673, 0.0561], ["Si", 0.8335, 0.5008, 0.057], ["Si", 0.0009, 0.8336, 0.0568], ["Si", 0.001, 0.3343, 0.0567], ["C", 0.1667, 0.5, 0.0714], ["C", 0.3333, 0.8333, 0.0714], ["C", 0.1667, 1.0, 0.0714], ["C", 0.3333, 0.3333, 0.0714], ["C", 0.5, 0.6667, 0.0714], ["C", 0.5, 0.1667, 0.0714], ["C", 0.6667, 0.5, 0.0714], ["C", 0.8333, 0.8333, 0.0714], ["C", 0.6667, 1.0, 0.0714], ["C", 0.8333, 0.3333, 0.0714], ["C", 0.0, 0.6667, 0.0714], ["C", 0.0, 0.1667, 0.0714], ["Si", 0.1667, 0.5, 0.1144], ["Si", 0.3333, 0.8333, 0.1144], ["Si", 0.1667, 1.0, 0.1144], ["Si", 0.3333, 0.3333, 0.1144], ["Si", 0.5, 0.6667, 0.1144], ["Si", 0.5, 0.1667, 0.1144], ["Si", 0.6667, 0.5, 0.1144], ["Si", 0.8333, 0.8333, 0.1144], ["Si", 0.6667, 1.0, 0.1144], ["Si", 0.8333, 0.3333, 0.1144], ["Si", 0.0, 0.6667, 0.1144], ["Si", 0.0, 0.1667, 0.1144], ["C", 0.1667, 0.6667, 0.1287], ["C", 0.3333, 0.0, 0.1287], ["C", 0.1667, 0.1667, 0.1287], ["C", 0.3333, 0.5, 0.1287], ["C", 0.5, 0.8333, 0.1287], ["C", 0.5, 0.3333, 0.1287], ["C", 0.6667, 0.6667, 0.1287], ["C", 0.8333, 0.0, 0.1287], ["C", 0.6667, 0.1667, 0.1287], ["C", 0.8333, 0.5, 0.1287], ["C", 0.0, 0.8333, 0.1287], ["C", 0.0, 0.3333, 0.1287], ["Si", 0.1667, 0.6667, 0.1716], ["Si", 0.3333, 0.0, 0.1716], ["Si", 0.1667, 0.1667, 0.1716], ["Si", 0.3333, 0.5, 0.1716], ["Si", 0.5, 0.8333, 0.1716], ["Si", 0.5, 0.3333, 0.1716], ["Si", 0.6667, 0.6667, 0.1716], ["Si", 0.8333, 0.0, 0.1716], ["Si", 0.6667, 0.1667, 0.1716], ["Si", 0.8333, 0.5, 0.1716], ["Si", 0.0, 0.8333, 0.1716], ["Si", 0.0, 0.3333, 0.1716], ["C", 1.0, 0.5, 0.1858], ["C", 0.1667, 0.8333, 0.1858], ["C", 0.0, 0.0, 0.1858], ["C", 0.1667, 0.3333, 0.1858], ["C", 0.3333, 0.6667, 0.1858], ["C", 0.3333, 0.1667, 0.1858], ["C", 0.5, 0.5, 0.1858], ["C", 0.6667, 0.8333, 0.1858], ["C", 0.5, 1.0, 0.1858], ["C", 0.6667, 0.3333, 0.1858], ["C", 0.8333, 0.6667, 0.1858], ["C", 0.8333, 0.1667, 0.1858], ["Si", 1.0, 0.5, 0.2288], ["Si", 0.1667, 0.8333, 0.2288], ["Si", 0.0, 0.0, 0.2288], ["Si", 0.1667, 0.3333, 0.2288], ["Si", 0.3333, 0.6667, 0.2288], ["Si", 0.3333, 0.1667, 0.2288], ["Si", 0.5, 0.5, 0.2288], ["Si", 0.6667, 0.8333, 0.2288], ["Si", 0.5, 1.0, 0.2288], ["Si", 0.6667, 0.3333, 0.2288], ["Si", 0.8333, 0.6667, 0.2288], ["Si", 0.8333, 0.1667, 0.2288], ["C", 0.1667, 0.6667, 0.2431], ["C", 0.3333, 0.0, 0.2431], ["C", 0.1667, 0.1667, 0.2431], ["C", 0.3333, 0.5, 0.2431], ["C", 0.5, 0.8333, 0.2431], ["C", 0.5, 0.3333, 0.2431], ["C", 0.6667, 0.6667, 0.2431], ["C", 0.8333, 0.0, 0.2431], ["C", 0.6667, 0.1667, 0.2431], ["C", 0.8333, 0.5, 0.2431], ["C", 0.0, 0.8333, 0.2431], ["C", 0.0, 0.3333, 0.2431], ["H", 0.1667, 0.6667, 0.2674], ["H", 0.3333, 0.0, 0.2674], ["H", 0.1667, 0.1667, 0.2674], ["H", 0.3333, 0.5, 0.2674], ["H", 0.5, 0.8333, 0.2674], ["H", 0.5, 0.3333, 0.2674], ["H", 0.6667, 0.6667, 0.2674], ["H", 0.8333, 0.0, 0.2674], ["H", 0.6667, 0.1667, 0.2674], ["H", 0.8333, 0.5, 0.2674], ["H", 0.0, 0.8333, 0.2674], ["H", 0.0, 0.3333, 0.2674], ["O", 0.8309, 0.1568, 0.6617], ["O", 0.684, 0.4598, 0.7727], ["O", 0.3554, 0.2078, 0.6607], ["O", 0.2267, 0.2414, 0.7144], ["O", 0.8551, 0.037, 0.9143], ["O", 0.669, 0.2128, 0.9152], ["Ta", 0.5824, 0.8832, 0.7712], ["Be", 0.8326, 0.5229, 0.9486], ["O", 0.7849, 0.4961, 0.7078], ["Be", 0.8706, 0.5574, 0.6776], ["O", 0.9724, 0.8198, 0.7084], ["O", 0.8334, 0.676, 0.9617], ["Be", 0.9515, 0.3461, 0.9457], ["O", 0.4231, 0.6769, 0.81], ["O", 0.3752, 0.6824, 0.9626], ["O", 0.5154, 0.3425, 0.7057], ["O", 0.7581, 0.6558, 0.8212], ["Be", 0.1941, 0.4927, 0.9156], ["O", 0.2364, 0.2935, 0.7779], ["Ta", 0.0671, 0.8487, 0.7446], ["Ta", 0.33, 0.8275, 0.9337], ["O", 0.4378, 0.9519, 0.8428], ["O", 0.4815, 0.4936, 0.6584], ["Be", 0.647, 0.3467, 0.9251], ["Ta", 0.3058, 0.2546, 0.8188], ["Be", 0.3317, 0.1995, 0.699], ["O", 0.5355, 0.546, 0.8666], ["Ta", 0.8251, 0.1553, 0.7056], ["O", 0.6552, 0.829, 0.6592], ["O", 0.5002, 0.3449, 0.9096], ["Be", 0.5012, 0.8184, 0.6702], ["O", 0.9737, 0.9735, 0.9627], ["O", 0.1049, 0.9196, 0.8479], ["O", 0.4313, 0.9417, 0.7749], ["O", 0.3566, 0.5032, 0.9157], ["O", 0.4461, 0.8174, 0.7037], ["O", 0.3443, 0.0603, 0.7074], ["O", 0.6755, 0.7805, 0.7874], ["O", 0.9883, 0.6291, 0.872], ["Ta", 0.8209, 0.8279, 0.6865], ["Ta", 0.6907, 0.0664, 0.9024], ["Be", 0.3777, 0.6655, 0.7197], ["O", 0.6194, 0.6997, 0.9205], ["O", 0.6198, 0.8238, 0.8534], ["O", 0.2564, 0.9093, 0.9042], ["Ta", 0.3307, 0.308, 0.9342], ["O", 0.4391, 0.4606, 0.8111], ["Be", 0.4657, 0.6162, 0.945], ["O", 0.3302, 0.1105, 0.8001], ["O", 0.4856, 0.498, 0.9634], ["O", 0.7173, 0.1025, 0.8601], ["O", 0.4789, 0.958, 0.6591], ["O", 0.7917, 0.4918, 0.915], ["Be", 0.5019, 0.3616, 0.6693], ["Be", 0.0237, 0.1906, 0.9161], ["O", 0.6553, 0.2443, 0.813], ["O", 0.04, 0.3462, 0.9173], ["Ta", 0.3384, 0.521, 0.7792], ["Be", 0.0043, 0.402, 0.8009], ["O", 0.6804, 0.3747, 0.9622], ["Be", 0.3365, 0.5154, 0.6715], ["O", 0.9636, 0.963, 0.6578], ["O", 0.6893, 0.2126, 0.708], ["O", 0.6802, 0.6811, 0.7144], ["O", 0.1826, 0.8396, 0.6606], ["O", 0.1935, 0.7822, 0.7281], ["O", 0.299, 0.5183, 0.7058], ["Be", 0.5102, 0.5884, 0.8981], ["O", 0.4781, 0.9762, 0.9625], ["Ta", 0.629, 0.5027, 0.7338], ["O", 0.1956, 0.3353, 0.9633], ["Ta", 0.7515, 0.4673, 0.8139], ["O", 0.6851, 0.8493, 0.9659], ["O", 0.1145, 0.1727, 0.8343], ["O", 0.1902, 0.3674, 0.6608], ["Ta", 0.3123, 0.8892, 0.6939], ["O", 0.9339, 0.8283, 0.9048], ["O", 0.4629, 0.4872, 0.7506], ["Be", 0.5907, 0.9476, 0.8442], ["O", 0.513, 0.9031, 0.9081], ["O", 0.9287, 0.4926, 0.809], ["O", 0.1506, 0.4798, 0.7847], ["O", 0.9711, 0.5161, 0.6606], ["O", 0.1877, 0.8228, 0.9623], ["Ta", 0.8142, 0.8413, 0.9367], ["O", 0.8418, 0.9818, 0.7081], ["Be", 0.0403, 0.9987, 0.833], ["Ta", 0.5802, 0.6661, 0.8305], ["O", 0.9177, 0.239, 0.811], ["O", 0.8282, 0.6647, 0.6591], ["O", 0.1688, 0.1911, 0.9114], ["O", 0.007, 0.2977, 0.7141], ["O", 0.9233, 0.7595, 0.7729], ["Be", 0.8361, 0.8073, 0.7956], ["O", 0.2213, 0.6473, 0.9153], ["O", 0.8564, 0.1992, 0.9619], ["O", 0.6467, 0.0068, 0.8087], ["O", 0.7055, 0.4349, 0.8579], ["O", 0.3407, 0.1802, 0.963], ["Be", 0.8315, 0.5149, 0.8823], ["O", 0.703, 0.021, 0.7456], ["O", 0.9693, 0.49, 0.9618], ["O", 0.1439, 0.0366, 0.7542], ["O", 0.4192, 0.2717, 0.8513], ["O", 0.4205, 0.6987, 0.7535], ["Be", 0.173, 0.3493, 0.7027], ["Ta", 0.4734, 0.0595, 0.8088], ["Be", 0.2032, 0.1999, 0.7479], ["O", 0.6458, 0.3506, 0.6589], ["Be", 0.5411, 0.3896, 0.8726], ["O", 0.9218, 0.966, 0.8104], ["Ta", 0.079, 0.8192, 0.8832], ["Be", 0.9715, 0.1306, 0.8131], ["O", 0.3662, 0.6688, 0.6562], ["Be", 0.6715, 0.3343, 0.6954], ["Be", 0.7598, 0.1694, 0.8237]]}, "structure_after_r2scan": {"lattice_angstrom": [[9.228, 5.328, 0.0], [-9.228, 5.328, 0.0], [0.0, 0.0, 44.019]], "sites_fractional": [["Si", 0.9936, 0.5004, 0.6247], ["Si", 0.1668, 0.8318, 0.6228], ["Si", 0.994, 0.9931, 0.6222], ["Si", 0.1652, 0.3347, 0.6245], ["Si", 0.3338, 0.6634, 0.6199], ["Si", 0.3325, 0.1705, 0.6239], ["Si", 0.4957, 0.4994, 0.6212], ["Si", 0.6643, 0.8317, 0.6211], ["Si", 0.495, 0.994, 0.6225], ["Si", 0.6626, 0.3334, 0.6221], ["Si", 0.8311, 0.6632, 0.6214], ["Si", 0.8321, 0.1645, 0.6244], ["C", 0.1649, 0.6645, 0.6091], ["C", 0.3319, 0.0017, 0.6094], ["C", 0.1624, 0.1645, 0.6103], ["C", 0.3296, 0.4962, 0.6068], ["C", 0.4994, 0.8326, 0.6068], ["C", 0.4973, 0.333, 0.6075], ["C", 0.6653, 0.6659, 0.6081], ["C", 0.8308, 0.9993, 0.6082], ["C", 0.6641, 0.1644, 0.6103], ["C", 0.8294, 0.4974, 0.6076], ["C", 0.9998, 0.8298, 0.6082], ["C", 0.9973, 0.3333, 0.6104], ["Si", 0.1657, 0.6658, 0.5657], ["Si", 0.3331, 0.0007, 0.5658], ["Si", 0.166, 0.1665, 0.5663], ["Si", 0.3322, 0.4987, 0.5648], ["Si", 0.5003, 0.8335, 0.5646], ["Si", 0.4993, 0.3332, 0.5651], ["Si", 0.6663, 0.6663, 0.5651], ["Si", 0.8329, 0.0003, 0.5654], ["Si", 0.6664, 0.1662, 0.5661], ["Si", 0.8326, 0.4994, 0.5653], ["Si", 0.0004, 0.8325, 0.5653], ["Si", 0.9996, 0.3334, 0.5665], ["C", 0.1667, 0.5, 0.5512], ["C", 0.3333, 0.8333, 0.5512], ["C", 0.1667, 1.0, 0.5512], ["C", 0.3333, 0.3333, 0.5512], ["C", 0.5, 0.6667, 0.5512], ["C", 0.5, 0.1667, 0.5512], ["C", 0.6667, 0.5, 0.5512], ["C", 0.8333, 0.8333, 0.5512], ["C", 0.6667, 1.0, 0.5512], ["C", 0.8333, 0.3333, 0.5512], ["C", 0.0, 0.6667, 0.5512], ["C", 0.0, 0.1667, 0.5512], ["Si", 0.1667, 0.5, 0.5082], ["Si", 0.3333, 0.8333, 0.5082], ["Si", 0.1667, 1.0, 0.5082], ["Si", 0.3333, 0.3333, 0.5082], ["Si", 0.5, 0.6667, 0.5082], ["Si", 0.5, 0.1667, 0.5082], ["Si", 0.6667, 0.5, 0.5082], ["Si", 0.8333, 0.8333, 0.5082], ["Si", 0.6667, 1.0, 0.5082], ["Si", 0.8333, 0.3333, 0.5082], ["Si", 0.0, 0.6667, 0.5082], ["Si", 0.0, 0.1667, 0.5082], ["C", 0.1667, 0.6667, 0.4938], ["C", 0.3333, 0.0, 0.4938], ["C", 0.1667, 0.1667, 0.4938], ["C", 0.3333, 0.5, 0.4938], ["C", 0.5, 0.8333, 0.4938], ["C", 0.5, 0.3333, 0.4938], ["C", 0.6667, 0.6667, 0.4938], ["C", 0.8333, 0.0, 0.4938], ["C", 0.6667, 0.1667, 0.4938], ["C", 0.8333, 0.5, 0.4938], ["C", 0.0, 0.8333, 0.4938], ["C", 0.0, 0.3333, 0.4938], ["Si", 0.1667, 0.6667, 0.4509], ["Si", 0.3333, 0.0, 0.4509], ["Si", 0.1667, 0.1667, 0.4509], ["Si", 0.3333, 0.5, 0.4509], ["Si", 0.5, 0.8333, 0.4509], ["Si", 0.5, 0.3333, 0.4509], ["Si", 0.6667, 0.6667, 0.4509], ["Si", 0.8333, 0.0, 0.4509], ["Si", 0.6667, 0.1667, 0.4509], ["Si", 0.8333, 0.5, 0.4509], ["Si", 0.0, 0.8333, 0.4509], ["Si", 0.0, 0.3333, 0.4509], ["C", 1.0, 0.5, 0.4368], ["C", 0.1667, 0.8333, 0.4368], ["C", 0.0, 0.0, 0.4368], ["C", 0.1667, 0.3333, 0.4368], ["C", 0.3333, 0.6667, 0.4368], ["C", 0.3333, 0.1667, 0.4368], ["C", 0.5, 0.5, 0.4368], ["C", 0.6667, 0.8333, 0.4368], ["C", 0.5, 1.0, 0.4368], ["C", 0.6667, 0.3333, 0.4368], ["C", 0.8333, 0.6667, 0.4368], ["C", 0.8333, 0.1667, 0.4368], ["Si", 1.0, 0.5, 0.3938], ["Si", 0.1667, 0.8333, 0.3938], ["Si", 0.0, 0.0, 0.3938], ["Si", 0.1667, 0.3333, 0.3938], ["Si", 0.3333, 0.6667, 0.3938], ["Si", 0.3333, 0.1667, 0.3938], ["Si", 0.5, 0.5, 0.3938], ["Si", 0.6667, 0.8333, 0.3938], ["Si", 0.5, 1.0, 0.3938], ["Si", 0.6667, 0.3333, 0.3938], ["Si", 0.8333, 0.6667, 0.3938], ["Si", 0.8333, 0.1667, 0.3938], ["C", 0.1667, 0.6667, 0.3794], ["C", 0.3333, 0.0, 0.3794], ["C", 0.1667, 0.1667, 0.3794], ["C", 0.3333, 0.5, 0.3794], ["C", 0.5, 0.8333, 0.3794], ["C", 0.5, 0.3333, 0.3794], ["C", 0.6667, 0.6667, 0.3794], ["C", 0.8333, 0.0, 0.3794], ["C", 0.6667, 0.1667, 0.3794], ["C", 0.8333, 0.5, 0.3794], ["C", 0.0, 0.8333, 0.3794], ["C", 0.0, 0.3333, 0.3794], ["H", 0.1667, 0.6667, 0.3551], ["H", 0.3333, 0.0, 0.3551], ["H", 0.1667, 0.1667, 0.3551], ["H", 0.3333, 0.5, 0.3551], ["H", 0.5, 0.8333, 0.3551], ["H", 0.5, 0.3333, 0.3551], ["H", 0.6667, 0.6667, 0.3551], ["H", 0.8333, 0.0, 0.3551], ["H", 0.6667, 0.1667, 0.3551], ["H", 0.8333, 0.5, 0.3551], ["H", 0.0, 0.8333, 0.3551], ["H", 0.0, 0.3333, 0.3551], ["Si", 0.998, 0.4997, 0.9995], ["Si", 0.1708, 0.832, 0.9994], ["Si", 0.9983, 0.9977, 0.0001], ["Si", 0.1723, 0.3343, 0.0001], ["Si", 0.3423, 0.6683, 0.0001], ["Si", 0.3345, 0.1664, 0.0008], ["Si", 0.4994, 0.4991, 0.0007], ["Si", 0.6701, 0.8387, 0.0025], ["Si", 0.4987, 0.998, 0.9991], ["Si", 0.6669, 0.3375, 0.9989], ["Si", 0.8341, 0.6694, 0.0003], ["Si", 0.8373, 0.172, 0.9984], ["C", 0.1698, 0.6647, 0.013], ["C", 0.3339, 0.0001, 0.0141], ["C", 0.1661, 0.1644, 0.0139], ["C", 0.3355, 0.501, 0.0151], ["C", 0.5025, 0.8359, 0.0152], ["C", 0.5006, 0.3336, 0.0144], ["C", 0.6673, 0.6677, 0.0144], ["C", 0.8367, 0.0055, 0.0146], ["C", 0.6669, 0.1683, 0.0122], ["C", 0.834, 0.5026, 0.0143], ["C", 0.0032, 0.8332, 0.0137], ["C", 0.0043, 0.3363, 0.0136], ["Si", 0.1671, 0.6657, 0.0566], ["Si", 0.3333, 1.0, 0.057], ["Si", 0.166, 0.1658, 0.057], ["Si", 0.3334, 0.5003, 0.0574], ["Si", 0.5003, 0.8339, 0.0575], ["Si", 0.5002, 0.3333, 0.0572], ["Si", 0.6665, 0.6663, 0.0573], ["Si", 0.8342, 0.0018, 0.0572], ["Si", 0.6664, 0.1668, 0.0562], ["Si", 0.8333, 0.5005, 0.0571], ["Si", 0.0009, 0.8332, 0.0569], ["Si", 0.001, 0.334, 0.0567], ["C", 0.1667, 0.5, 0.0714], ["C", 0.3333, 0.8333, 0.0714], ["C", 0.1667, 1.0, 0.0714], ["C", 0.3333, 0.3333, 0.0714], ["C", 0.5, 0.6667, 0.0714], ["C", 0.5, 0.1667, 0.0714], ["C", 0.6667, 0.5, 0.0714], ["C", 0.8333, 0.8333, 0.0714], ["C", 0.6667, 1.0, 0.0714], ["C", 0.8333, 0.3333, 0.0714], ["C", 0.0, 0.6667, 0.0714], ["C", 0.0, 0.1667, 0.0714], ["Si", 0.1667, 0.5, 0.1144], ["Si", 0.3333, 0.8333, 0.1144], ["Si", 0.1667, 1.0, 0.1144], ["Si", 0.3333, 0.3333, 0.1144], ["Si", 0.5, 0.6667, 0.1144], ["Si", 0.5, 0.1667, 0.1144], ["Si", 0.6667, 0.5, 0.1144], ["Si", 0.8333, 0.8333, 0.1144], ["Si", 0.6667, 1.0, 0.1144], ["Si", 0.8333, 0.3333, 0.1144], ["Si", 0.0, 0.6667, 0.1144], ["Si", 0.0, 0.1667, 0.1144], ["C", 0.1667, 0.6667, 0.1287], ["C", 0.3333, 0.0, 0.1287], ["C", 0.1667, 0.1667, 0.1287], ["C", 0.3333, 0.5, 0.1287], ["C", 0.5, 0.8333, 0.1287], ["C", 0.5, 0.3333, 0.1287], ["C", 0.6667, 0.6667, 0.1287], ["C", 0.8333, 0.0, 0.1287], ["C", 0.6667, 0.1667, 0.1287], ["C", 0.8333, 0.5, 0.1287], ["C", 0.0, 0.8333, 0.1287], ["C", 0.0, 0.3333, 0.1287], ["Si", 0.1667, 0.6667, 0.1716], ["Si", 0.3333, 0.0, 0.1716], ["Si", 0.1667, 0.1667, 0.1716], ["Si", 0.3333, 0.5, 0.1716], ["Si", 0.5, 0.8333, 0.1716], ["Si", 0.5, 0.3333, 0.1716], ["Si", 0.6667, 0.6667, 0.1716], ["Si", 0.8333, 0.0, 0.1716], ["Si", 0.6667, 0.1667, 0.1716], ["Si", 0.8333, 0.5, 0.1716], ["Si", 0.0, 0.8333, 0.1716], ["Si", 0.0, 0.3333, 0.1716], ["C", 1.0, 0.5, 0.1858], ["C", 0.1667, 0.8333, 0.1858], ["C", 0.0, 0.0, 0.1858], ["C", 0.1667, 0.3333, 0.1858], ["C", 0.3333, 0.6667, 0.1858], ["C", 0.3333, 0.1667, 0.1858], ["C", 0.5, 0.5, 0.1858], ["C", 0.6667, 0.8333, 0.1858], ["C", 0.5, 1.0, 0.1858], ["C", 0.6667, 0.3333, 0.1858], ["C", 0.8333, 0.6667, 0.1858], ["C", 0.8333, 0.1667, 0.1858], ["Si", 1.0, 0.5, 0.2288], ["Si", 0.1667, 0.8333, 0.2288], ["Si", 0.0, 0.0, 0.2288], ["Si", 0.1667, 0.3333, 0.2288], ["Si", 0.3333, 0.6667, 0.2288], ["Si", 0.3333, 0.1667, 0.2288], ["Si", 0.5, 0.5, 0.2288], ["Si", 0.6667, 0.8333, 0.2288], ["Si", 0.5, 1.0, 0.2288], ["Si", 0.6667, 0.3333, 0.2288], ["Si", 0.8333, 0.6667, 0.2288], ["Si", 0.8333, 0.1667, 0.2288], ["C", 0.1667, 0.6667, 0.2431], ["C", 0.3333, 0.0, 0.2431], ["C", 0.1667, 0.1667, 0.2431], ["C", 0.3333, 0.5, 0.2431], ["C", 0.5, 0.8333, 0.2431], ["C", 0.5, 0.3333, 0.2431], ["C", 0.6667, 0.6667, 0.2431], ["C", 0.8333, 0.0, 0.2431], ["C", 0.6667, 0.1667, 0.2431], ["C", 0.8333, 0.5, 0.2431], ["C", 0.0, 0.8333, 0.2431], ["C", 0.0, 0.3333, 0.2431], ["H", 0.1667, 0.6667, 0.2674], ["H", 0.3333, 0.0, 0.2674], ["H", 0.1667, 0.1667, 0.2674], ["H", 0.3333, 0.5, 0.2674], ["H", 0.5, 0.8333, 0.2674], ["H", 0.5, 0.3333, 0.2674], ["H", 0.6667, 0.6667, 0.2674], ["H", 0.8333, 0.0, 0.2674], ["H", 0.6667, 0.1667, 0.2674], ["H", 0.8333, 0.5, 0.2674], ["H", 0.0, 0.8333, 0.2674], ["H", 0.0, 0.3333, 0.2674], ["O", 0.8314, 0.1548, 0.6617], ["O", 0.6817, 0.4471, 0.7731], ["O", 0.3554, 0.2025, 0.6608], ["O", 0.2246, 0.2321, 0.7142], ["O", 0.856, 0.0321, 0.9144], ["O", 0.6669, 0.2077, 0.915], ["Ta", 0.5802, 0.8719, 0.7716], ["Be", 0.8302, 0.516, 0.949], ["O", 0.7855, 0.4901, 0.7077], ["Be", 0.8696, 0.5519, 0.6772], ["O", 0.9708, 0.8165, 0.7088], ["O", 0.8322, 0.6719, 0.9618], ["Be", 0.95, 0.3421, 0.9459], ["O", 0.4248, 0.6688, 0.8095], ["O", 0.3749, 0.6796, 0.9626], ["O", 0.5153, 0.3355, 0.7059], ["O", 0.7573, 0.6439, 0.8214], ["Be", 0.193, 0.4887, 0.9157], ["O", 0.2371, 0.282, 0.7776], ["Ta", 0.0667, 0.838, 0.7447], ["Ta", 0.3283, 0.8242, 0.9343], ["O", 0.4364, 0.9393, 0.8437], ["O", 0.4804, 0.4887, 0.6587], ["Be", 0.6443, 0.3408, 0.9255], ["Ta", 0.3038, 0.2419, 0.8187], ["Be", 0.3265, 0.1879, 0.6981], ["O", 0.5339, 0.5356, 0.8667], ["Ta", 0.8252, 0.1511, 0.7053], ["O", 0.6534, 0.8232, 0.6594], ["O", 0.4989, 0.3404, 0.91], ["Be", 0.4998, 0.8136, 0.6701], ["O", 0.9728, 0.9692, 0.963], ["O", 0.1017, 0.9036, 0.8474], ["O", 0.428, 0.927, 0.7762], ["O", 0.3552, 0.4999, 0.9155], ["O", 0.4468, 0.811, 0.7039], ["O", 0.3393, 0.0503, 0.7078], ["O", 0.6741, 0.7681, 0.7874], ["O", 0.986, 0.6156, 0.8725], ["Ta", 0.8191, 0.8225, 0.6864], ["Ta", 0.6908, 0.0612, 0.9031], ["Be", 0.3767, 0.6591, 0.7196], ["O", 0.6194, 0.6936, 0.9204], ["O", 0.6188, 0.8121, 0.8536], ["O", 0.2551, 0.9036, 0.9042], ["Ta", 0.3289, 0.3052, 0.9348], ["O", 0.4334, 0.4497, 0.8116], ["Be", 0.4665, 0.6141, 0.9448], ["O", 0.3308, 0.0998, 0.8], ["O", 0.484, 0.4949, 0.9634], ["O", 0.7169, 0.0913, 0.8606], ["O", 0.4784, 0.954, 0.6594], ["O", 0.7897, 0.4852, 0.9153], ["Be", 0.5014, 0.3563, 0.6693], ["Be", 0.0211, 0.1858, 0.9162], ["O", 0.6557, 0.2324, 0.8136], ["O", 0.0381, 0.3424, 0.9173], ["Ta", 0.3374, 0.5105, 0.779], ["Be", 0.0021, 0.388, 0.8013], ["O", 0.6785, 0.37, 0.9624], ["Be", 0.3354, 0.5101, 0.6715], ["O", 0.9626, 0.9593, 0.6582], ["O", 0.6881, 0.2065, 0.7087], ["O", 0.6803, 0.6736, 0.7148], ["O", 0.1804, 0.8361, 0.6605], ["O", 0.1904, 0.7706, 0.7269], ["O", 0.2983, 0.5109, 0.706], ["Be", 0.5102, 0.5811, 0.8981], ["O", 0.4767, 0.9735, 0.9626], ["Ta", 0.6297, 0.4946, 0.7337], ["O", 0.1942, 0.3334, 0.9634], ["Ta", 0.7501, 0.4539, 0.8142], ["O", 0.6847, 0.844, 0.9656], ["O", 0.1124, 0.157, 0.8341], ["O", 0.1889, 0.3623, 0.661], ["Ta", 0.3117, 0.8818, 0.6933], ["O", 0.9344, 0.8204, 0.9047], ["O", 0.4632, 0.4775, 0.7509], ["Be", 0.59, 0.9367, 0.8449], ["O", 0.514, 0.8979, 0.9087], ["O", 0.9277, 0.4794, 0.8096], ["O", 0.1497, 0.4672, 0.7858], ["O", 0.9712, 0.512, 0.6606], ["O", 0.186, 0.8191, 0.9625], ["Ta", 0.8163, 0.8351, 0.937], ["O", 0.8348, 0.9744, 0.7081], ["Be", 0.0381, 0.9835, 0.8326], ["Ta", 0.58, 0.6559, 0.8305], ["O", 0.9165, 0.2256, 0.8115], ["O", 0.8268, 0.66, 0.6593], ["O", 0.167, 0.1878, 0.912], ["O", 0.0073, 0.2905, 0.7145], ["O", 0.9206, 0.7453, 0.7725], ["Be", 0.834, 0.7932, 0.7953], ["O", 0.2188, 0.6432, 0.9157], ["O", 0.8547, 0.1946, 0.9618], ["O", 0.6454, 0.9944, 0.8095], ["O", 0.7026, 0.4232, 0.8583], ["O", 0.3389, 0.1774, 0.9633], ["Be", 0.8291, 0.504, 0.8825], ["O", 0.7008, 0.0134, 0.7467], ["O", 0.9673, 0.4855, 0.9619], ["O", 0.1402, 0.0255, 0.7544], ["O", 0.4159, 0.2608, 0.8516], ["O", 0.4188, 0.6889, 0.7534], ["Be", 0.1724, 0.3415, 0.7019], ["Ta", 0.4721, 0.0468, 0.8097], ["Be", 0.2018, 0.1886, 0.7476], ["O", 0.6457, 0.3463, 0.6591], ["Be", 0.5383, 0.3801, 0.8728], ["O", 0.918, 0.9515, 0.8105], ["Ta", 0.0773, 0.8067, 0.8831], ["Be", 0.97, 0.1168, 0.8133], ["O", 0.3638, 0.664, 0.6565], ["Be", 0.671, 0.3282, 0.6952], ["Be", 0.7585, 0.1564, 0.8241]]}, "definitions": "The barrier for holes is the channel's valence edge less the insulator's, and that for electrons is the insulator's conduction edge less the channel's. By our own rule, the glass's valence edge passes over one filled level for every 20 anions, which in oxides usually puts it 0.2 to 0.7 eV under the highest, and with nitrogen can put it further. Its conduction edge passes over up to as many empty levels that are spread over fewer than ten atoms.", "run_times": ["r²SCAN and HSE06 on the channel's crystal (8 atoms): 8 s on 16 vCPUs (Intel Xeon).", "melt, quench and vibrations of the glass with PET-MAD, 6 runs (117 atoms): 2,863 to 4,003 s each on 4 vCPUs (AMD EPYC).", "r²SCAN relaxation of the glass in the DFT code, 6 runs (117 atoms): 340 to 501 s each on 16 vCPUs (AMD EPYC, Intel Xeon).", "levels of the glass in the DFT code, once with HSE06 and twice with dielectric-dependent PBE0, 6 runs (117 atoms): 192 to 860 s each on 16 vCPUs (AMD EPYC, Intel Xeon).", "melt and quench of the insulator on the channel with PET-MAD, 10 runs (284 atoms): 579 to 1,883 s each on 16 vCPUs (AMD EPYC, Intel Xeon).", "r²SCAN relaxation of the stack in the DFT code, 10 runs (380 atoms): 166 to 688 s each on 16 vCPUs (Intel Xeon)."]}